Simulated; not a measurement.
{"formula": "K4Ti4OI12", "space_group": "Cm", "property": "a calculation that gave no result", "of": {"calculation": "the dielectric response"}, "method": {"name": "the dielectric response, for the crystal as relaxed in r²SCAN+U+rVV10 (U = 1.4 eV on Ti)", "program": "dft"}, "notes": ["Perturbation theory here doesn't take r²SCAN+U+rVV10 with spin. So this calculation moves atoms for the vibrations and the Born charges, and takes the electronic permittivity from HSE06, or failing that from PBEsol. It also repeats the whole in PBEsol, for comparison.", "The remaining notes are on the crystal's structure and ground state.", "In our tests on five chlorides and bromides, the gap in r²SCAN with a U was up to 1.5 eV too narrow.", "r²SCAN+U+rVV10 can choose the wrong magnetic order, or give one to a crystal that really has none.", "A U can give moments to a compound with one d electron that really has none, as it does the metal SrVO₃, and VO₂, whose ions really pair.", "With a U, an order of the d orbitals can distort a crystal far more than it really does."], "caution": "The crystal's structure or ground state is in some doubt; see the notes after the results.", "structure": {"cell": {"a": 19.452, "b": 7.971, "c": 13.704, "beta": 134.72}, "sites": [["K", "2a", 0, 0, 0], ["K", "2a", 0.1644, 0, 0.5299], ["K", "2a", 0.3987, 0, 0.1646], ["K", "2a", 0.7651, 0, 0.3589], ["Ti", "2a", 0.4311, 0, 0.5854], ["Ti", "2a", 0.5523, 0, 0.878], ["Ti", "2a", 0.6174, 0, 0.6514], ["Ti", "2a", 0.7307, 0, 0.9394], ["O", "2a", 0.5868, 0, 0.7681], ["I", "2a", 0.225, 0, 0.3445], ["I", "2a", 0.5209, 0, 0.0554], ["I", "2a", 0.6438, 0, 0.4691], ["I", "2a", 0.9362, 0, 0.1825], ["I", "4b", 0.2002, 0.2518, 0.0568], ["I", "4b", 0.2632, 0.2523, 0.825], ["I", "4b", 0.4068, 0.25, 0.7062], ["I", "4b", 0.4661, 0.2465, 0.4727]], "relaxed_in": "r²SCAN+U+rVV10 (U = 1.4 eV on Ti)", "starting_structure": "a calculated one from the Materials Project"}, "ground_state": {"method": "r²SCAN+U+rVV10", "program": "dft", "energy_above_hull_meV_per_atom": 32, "magnetic_order": "antiferromagnetic"}, "notes_on_the_results": {"notes": ["It was stopped before it finished.", "The remaining notes are on the crystal's structure and ground state.", "The crystal's relaxation began in space group I4/m with 21 atoms in the primitive cell, and didn't keep that symmetry.", "Against the structure on which the magnetic orders were first compared, the lowest one's relaxation shifts atoms by up to 0.11 Å."]}, "run_times": {"this_calculation": ["r²SCAN+U+rVV10 finite-difference Γ-point phonons with their ground state, unfinished (42 atoms, 18 k-points, spin-polarised): 14 h on 16 vCPUs (Intel Xeon)."]}}